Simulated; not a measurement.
{"formula": "Rh4IrZn", "space_group": "Pmmm", "property": "Bader charges", "method": {"name": "r²SCAN, with Bader's analysis of the density", "program": "our DFT code", "known_error": "In our tests on over 100 crystals, our DFT code's and VASP's mean charges of an element differed by 0.01 e in the median, and by about 0.3 e at most, in perchlorates, where our DFT code's match a calculation with all the electrons."}, "notes": ["Sites are numbered by element in the order of the structure's list, and are given only where an element's atoms differ by 0.05 e or more.", "A Bader charge is not an oxidation state: in a salt it's usually smaller, and in an alloy it also counts how the atoms share the space.", "Our own script averages the atoms' charges, and gives any maximum of the density on a bond between two like atoms of a non-metal or metalloid to those atoms.", "Electrons between the atoms, as in an electride, count as an atom's unless the density has a maximum there.", "The values leave out spin–orbit coupling."], "structure": {"cell": {"a": 2.702, "b": 3.794, "c": 8.044}, "sites": [["Rh", "2q", 0, 0, 0.3368], ["Rh", "2t", 0.5, 0.5, 0.1676], ["Ir", "1a", 0, 0, 0], ["Zn", "1h", 0.5, 0.5, 0.5]], "relaxed_in": "r²SCAN", "starting_structure": "a calculated one from the Alexandria database"}, "values": {"mean_charges_e": {"Rh": -0.08, "Ir": -0.14, "Zn": 0.45}, "charges_of_unlike_sites_e": {"Rh1": -0.18, "Rh2": 0.03}, "mean_basin_volumes_Å3": {"Rh": 14.2, "Ir": 15.1, "Zn": 10.7}}, "ground_state": {"method": "r²SCAN", "program": "our DFT code", "energy_above_hull_meV_per_atom": 65, "magnetic_order": "none"}, "run_times": {"this_property": ["Our DFT code, r²SCAN single point with Bader charges (6 atoms, 1,050 k-points): 19 s on 4 vCPUs (Intel Xeon)."]}}